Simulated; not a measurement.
{"formula": "La5Ga4SnSb10", "space_group": "P1", "property": "electric field gradients and quadrupole couplings", "method": {"name": "r²SCAN+rVV10", "program": "dft", "known_error": "In our tests on 74 crystals, 83 quadrupole couplings of various elements lay typically 10% from the measured ones, and within 25% four times in five, though small ones can be far off."}, "notes": ["The gradients are for atoms at rest. Vzz is the tensor's principal value of largest size. A coupling is the size of eQVzz/h, for the isotope's tabulated quadrupole moment Q (Stone, IAEA, INDC(NDS)-0833, 2021). A site's number counts its element's sites in the structure's order.", "Spin–orbit coupling is left out, which can move the gradients at and beside Sn and Sb. In our tests it moved some heavy elements' by next to nothing, and Bi's in Bi₂Se₃ by over half."], "caution": "Some of these results are doubtful; see the notes after them.", "structure": {"cell": {"a": 4.414, "b": 11.735, "c": 22.008, "alpha": 100.82, "beta": 90, "gamma": 89.97}, "sites": [["La", "1a", 0, 0, 0], ["La", "1a", -0.0001, 0.005, 0.8001], ["La", "1a", 0.4899, 0.4443, 0.7435], ["La", "1a", 0.4915, 0.4489, 0.9451], ["La", "1a", 0.4961, 0.4497, 0.1427], ["La", "1a", 0.4974, 0.4436, 0.5395], ["La", "1a", 0.5009, 0.4484, 0.3395], ["La", "1a", 0.99, -0.0002, 0.3945], ["La", "1a", 0.9921, 0.0052, 0.5962], ["La", "1a", 0.9961, 0.9986, 0.1972], ["Ga", "1a", 0.2446, 0.7241, 0.1988], ["Ga", "1a", 0.2444, 0.7243, 0.3945], ["Ga", "1a", 0.2446, 0.7242, 0.0038], ["Ga", "1a", 0.2443, 0.7245, 0.6095], ["Ga", "1a", 0.2446, 0.7242, 0.8167], ["Ga", "1a", 0.7446, 0.7243, 0.1412], ["Ga", "1a", 0.7443, 0.7244, 0.3371], ["Ga", "1a", 0.7447, 0.7243, 0.9464], ["Sn", "1a", 0.7444, 0.7246, 0.5373], ["Sn", "1a", 0.7449, 0.7245, 0.7442], ["Sb", "1a", -0.0011, 0.5415, 0.6508], ["Sb", "1a", 0.0025, 0.5431, 0.449], ["Sb", "1a", 0.4873, 0.9062, 0.4855], ["Sb", "1a", 0.4902, 0.9075, 0.6877], ["Sb", "1a", 0.4941, 0.8982, 0.2865], ["Sb", "1a", 0.4979, 0.8985, 0.0879], ["Sb", "1a", 0.4971, 0.2238, 0.021], ["Sb", "1a", 0.4968, 0.2253, 0.8215], ["Sb", "1a", 0.5011, 0.903, 0.8899], ["Sb", "1a", 0.4963, 0.2231, 0.2191], ["Sb", "1a", 0.494, 0.2253, 0.6196], ["Sb", "1a", 0.4939, 0.2233, 0.4179], ["Sb", "1a", 0.9953, 0.2237, 0.5182], ["Sb", "1a", 0.9969, 0.2248, 0.3186], ["Sb", "1a", 0.9929, 0.224, 0.7203], ["Sb", "1a", 0.9964, 0.2251, 0.1205], ["Sb", "1a", 0.9947, 0.2252, 0.9218], ["Sb", "1a", 0.9894, 0.5453, 0.854], ["Sb", "1a", 0.9941, 0.5498, 0.0533], ["Sb", "1a", 0.9975, 0.5505, 0.252]], "relaxed_in": "r²SCAN+rVV10", "starting_structure": "a calculated one from the Materials Project"}, "values": {"sites": {"La1": {"Vzz_1e21_V_per_m2": 3.46, "asymmetry": 0.84, "isotope": "139La", "quadrupole_coupling_size_MHz": 17.2, "highest_NQR_line_MHz": 3.41}, "La2": {"Vzz_1e21_V_per_m2": -3.7, "asymmetry": 1.0, "isotope": "139La", "quadrupole_coupling_size_MHz": 18.4, "highest_NQR_line_MHz": 3.53}, "La3": {"Vzz_1e21_V_per_m2": 3.62, "asymmetry": 0.95, "isotope": "139La", "quadrupole_coupling_size_MHz": 18.0, "highest_NQR_line_MHz": 3.49}, "La4": {"Vzz_1e21_V_per_m2": 3.37, "asymmetry": 0.82, "isotope": "139La", "quadrupole_coupling_size_MHz": 16.8, "highest_NQR_line_MHz": 3.34}, "La5": {"Vzz_1e21_V_per_m2": 3.41, "asymmetry": 0.77, "isotope": "139La", "quadrupole_coupling_size_MHz": 17.0, "highest_NQR_line_MHz": 3.41}, "La6": {"Vzz_1e21_V_per_m2": -3.7, "asymmetry": 0.94, "isotope": "139La", "quadrupole_coupling_size_MHz": 18.4, "highest_NQR_line_MHz": 3.57}, "La7": {"Vzz_1e21_V_per_m2": 3.76, "asymmetry": 0.9, "isotope": "139La", "quadrupole_coupling_size_MHz": 18.8, "highest_NQR_line_MHz": 3.67}, "La8": {"Vzz_1e21_V_per_m2": 3.66, "asymmetry": 0.86, "isotope": "139La", "quadrupole_coupling_size_MHz": 18.2, "highest_NQR_line_MHz": 3.6}, "La9": {"Vzz_1e21_V_per_m2": -3.58, "asymmetry": 0.97, "isotope": "139La", "quadrupole_coupling_size_MHz": 17.8, "highest_NQR_line_MHz": 3.43}, "La10": {"Vzz_1e21_V_per_m2": 3.4, "asymmetry": 0.77, "isotope": "139La", "quadrupole_coupling_size_MHz": 16.9, "highest_NQR_line_MHz": 3.4}, "Ga1": {"Vzz_1e21_V_per_m2": -7.23, "asymmetry": 0.16, "isotope": "69Ga", "quadrupole_coupling_size_MHz": 29.9, "highest_NQR_line_MHz": 15.0}, "Ga2": {"Vzz_1e21_V_per_m2": -9.97, "asymmetry": 0.09, "isotope": "69Ga", "quadrupole_coupling_size_MHz": 41.2, "highest_NQR_line_MHz": 20.6}, "Ga3": {"Vzz_1e21_V_per_m2": -5.35, "asymmetry": 0.29, "isotope": "69Ga", "quadrupole_coupling_size_MHz": 22.1, "highest_NQR_line_MHz": 11.2}, "Ga4": {"Vzz_1e21_V_per_m2": -2.03, "asymmetry": 0.86, "isotope": "69Ga", "quadrupole_coupling_size_MHz": 8.38, "highest_NQR_line_MHz": 4.68}, "Ga5": {"Vzz_1e21_V_per_m2": -3.79, "asymmetry": 0.12, "isotope": "69Ga", "quadrupole_coupling_size_MHz": 15.7, "highest_NQR_line_MHz": 7.86}, "Ga6": {"Vzz_1e21_V_per_m2": -7.45, "asymmetry": 0.15, "isotope": "69Ga", "quadrupole_coupling_size_MHz": 30.8, "highest_NQR_line_MHz": 15.4}, "Ga7": {"Vzz_1e21_V_per_m2": -5.71, "asymmetry": 0.23, "isotope": "69Ga", "quadrupole_coupling_size_MHz": 23.6, "highest_NQR_line_MHz": 11.9}, "Ga8": {"Vzz_1e21_V_per_m2": -10.2, "asymmetry": 0.05, "isotope": "69Ga", "quadrupole_coupling_size_MHz": 42.2, "highest_NQR_line_MHz": 21.1}, "Sn1": {"Vzz_1e21_V_per_m2": -12.1, "asymmetry": 0.14}, "Sn2": {"Vzz_1e21_V_per_m2": -19.6, "asymmetry": 0.09}, "Sb1": {"Vzz_1e21_V_per_m2": -22.7, "asymmetry": 0.37, "Vzz_axis": "at 90° to its shortest bond (to Ga)", "isotope": "121Sb", "quadrupole_coupling_size_MHz": 297, "highest_NQR_line_MHz": 87.0}, "Sb2": {"Vzz_1e21_V_per_m2": -21.4, "asymmetry": 0.78, "Vzz_axis": "at 88° to its shortest bond (to Sn)", "isotope": "121Sb", "quadrupole_coupling_size_MHz": 281, "highest_NQR_line_MHz": 77.0}, "Sb3": {"Vzz_1e21_V_per_m2": -21.3, "asymmetry": 0.78, "Vzz_axis": "at 88° to its shortest bond (to Sn)", "isotope": "121Sb", "quadrupole_coupling_size_MHz": 279, "highest_NQR_line_MHz": 76.5}, "Sb4": {"Vzz_1e21_V_per_m2": -22.7, "asymmetry": 0.36, "Vzz_axis": "at 90° to its shortest bond (to Ga)", "isotope": "121Sb", "quadrupole_coupling_size_MHz": 298, "highest_NQR_line_MHz": 87.3}, "Sb5": {"Vzz_1e21_V_per_m2": -14.7, "asymmetry": 0.24, "Vzz_axis": "at 87° to its shortest bond (to Ga)", "isotope": "121Sb", "quadrupole_coupling_size_MHz": 193, "highest_NQR_line_MHz": 57.3}, "Sb6": {"Vzz_1e21_V_per_m2": -14.8, "asymmetry": 0.25, "Vzz_axis": "at 87° to its shortest bond (to Ga)", "isotope": "121Sb", "quadrupole_coupling_size_MHz": 195, "highest_NQR_line_MHz": 57.6}, "Sb7": {"Vzz_1e21_V_per_m2": -41.2, "asymmetry": 0.01, "Vzz_axis": "at 89° to its shortest bond (to Sb)", "isotope": "121Sb", "quadrupole_coupling_size_MHz": 542, "highest_NQR_line_MHz": 162}, "Sb8": {"Vzz_1e21_V_per_m2": -40.0, "asymmetry": 0.04, "Vzz_axis": "at 90° to its shortest bond (to Sb)", "isotope": "121Sb", "quadrupole_coupling_size_MHz": 525, "highest_NQR_line_MHz": 157}, "Sb9": {"Vzz_1e21_V_per_m2": -16.7, "asymmetry": 0.71, "Vzz_axis": "at 87° to its shortest bond (to Ga)", "isotope": "121Sb", "quadrupole_coupling_size_MHz": 219, "highest_NQR_line_MHz": 60.8}, "Sb10": {"Vzz_1e21_V_per_m2": -41.8, "asymmetry": 0.01, "Vzz_axis": "at 90° to its shortest bond (to Sb)", "isotope": "121Sb", "quadrupole_coupling_size_MHz": 548, "highest_NQR_line_MHz": 165}, "Sb11": {"Vzz_1e21_V_per_m2": -39.7, "asymmetry": 0.05, "Vzz_axis": "at 90° to its shortest bond (to Sb)", "isotope": "121Sb", "quadrupole_coupling_size_MHz": 521, "highest_NQR_line_MHz": 156}, "Sb12": {"Vzz_1e21_V_per_m2": -40.8, "asymmetry": 0.02, "Vzz_axis": "at 90° to its shortest bond (to Sb)", "isotope": "121Sb", "quadrupole_coupling_size_MHz": 535, "highest_NQR_line_MHz": 161}, "Sb13": {"Vzz_1e21_V_per_m2": -40.2, "asymmetry": 0.04, "Vzz_axis": "at 89° to its shortest bond (to Sb)", "isotope": "121Sb", "quadrupole_coupling_size_MHz": 528, "highest_NQR_line_MHz": 158}, "Sb14": {"Vzz_1e21_V_per_m2": -41.3, "asymmetry": 0.01, "Vzz_axis": "at 89° to its shortest bond (to Sb)", "isotope": "121Sb", "quadrupole_coupling_size_MHz": 542, "highest_NQR_line_MHz": 163}, "Sb15": {"Vzz_1e21_V_per_m2": -39.7, "asymmetry": 0.04, "Vzz_axis": "at 90° to its shortest bond (to Sb)", "isotope": "121Sb", "quadrupole_coupling_size_MHz": 521, "highest_NQR_line_MHz": 156}, "Sb16": {"Vzz_1e21_V_per_m2": -41.7, "asymmetry": 0.01, "Vzz_axis": "at 90° to its shortest bond (to Sb)", "isotope": "121Sb", "quadrupole_coupling_size_MHz": 547, "highest_NQR_line_MHz": 164}, "Sb17": {"Vzz_1e21_V_per_m2": -40.6, "asymmetry": 0.01, "Vzz_axis": "at 90° to its shortest bond (to Sb)", "isotope": "121Sb", "quadrupole_coupling_size_MHz": 533, "highest_NQR_line_MHz": 160}, "Sb18": {"Vzz_1e21_V_per_m2": -16.6, "asymmetry": 0.72, "Vzz_axis": "at 87° to its shortest bond (to Ga)", "isotope": "121Sb", "quadrupole_coupling_size_MHz": 217, "highest_NQR_line_MHz": 60.2}, "Sb19": {"Vzz_1e21_V_per_m2": -14.8, "asymmetry": 0.27, "Vzz_axis": "at 87° to its shortest bond (to Ga)", "isotope": "121Sb", "quadrupole_coupling_size_MHz": 194, "highest_NQR_line_MHz": 57.3}, "Sb20": {"Vzz_1e21_V_per_m2": -14.8, "asymmetry": 0.23, "Vzz_axis": "at 87° to its shortest bond (to Ga)", "isotope": "121Sb", "quadrupole_coupling_size_MHz": 194, "highest_NQR_line_MHz": 57.7}}}, "ground_state": {"method": "r²SCAN+rVV10", "program": "dft", "energy_above_hull_meV_per_atom": 17, "magnetic_order": "none"}, "notes_on_the_results": {"notes": ["By Löwdin's projections, Sb10's p orbital along the axis of Vzz holds 1.40 electrons, and the two across it 1.00 each on average; Sb14's p orbital along the axis of Vzz holds 1.39 electrons, and the two across it 1.00 each on average; Sb16's p orbital along the axis of Vzz holds 1.40 electrons, and the two across it 1.00 each on average. These counts move charge from anions to cations, so they compare only between sites with like neighbours, and to about 0.03 electron. In our tests such counts followed large changes of a gradient, but not always those of about 10%.", "At La1, La2, La3, La4, La5, La6, La7, La8, La9, La10, Ga1, Ga2, Ga3, Ga4, Ga5, Ga6, Ga7, Ga8, Sn1 and Sn2, a coarser mesh of k-points may change the gradient by up to a quarter, or by 0.04 × 10²¹ V/m² where it is small.", "Where the asymmetry is near 1, Vzz's sign and axis say little."]}, "run_times": {"this_property": ["r²SCAN+rVV10 single point with electric field gradients, 2 runs (40 atoms): 4.2 min (96 k-points) and 5.3 min (48 k-points) on 16 vCPUs.", "r²SCAN+rVV10 single point (40 atoms, 96 k-points): 6.0 min on 16 vCPUs (AMD EPYC).", "Together these used 4.2 vCPU-hours."]}}